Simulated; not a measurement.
{"formula": "BaTi11O20", "space_group": "P-1", "property": "effective masses", "method": {"name": "r²SCAN+U without spin–orbit coupling or phonons, as the bare bands' conductivity masses, averaged over each edge's carriers at 300 K", "program": "The DFT code and BoltzTraP2 26.3.1"}, "notes": ["A carrier's mass is the harmonic mean over directions.", "The distance to the next band is the least at one k-point, among the states within 0.1 eV of the edge.", "The moments are held in their order, which a real crystal may have lost at 300 K. Another order, even of nearly the same energy, can halve or double a heavy mass.", "Values are capped at 50 mₑ. A heavier mass is only rough, and the interpolation's noise can make it far too light.", "The calculated cell is nearly 4 copies of a smaller one. That folds the bands, so the next band can be the same one, brought from another wavevector.", "These masses can depend strongly on the U, and with the same U two codes differed by a quarter in one of our tests. Real carriers in such a crystal may hop as small polarons, which are left out.", "The remaining notes are on the crystal's structure and ground state.", "r²SCAN+U can choose the wrong magnetic order, or give one to a crystal that really has none.", "A U can give moments to a compound with one d electron that really has none, as it does the metal SrVO₃, and VO₂, whose ions really pair."], "caution": "Some of these results are doubtful; see the notes after them.", "structure": {"cell": {"a": 7.234, "b": 7.737, "c": 13.268, "alpha": 90.56, "beta": 92.77, "gamma": 103.36}, "sites": [["Ba", "2i", 0.0235, 0.2052, 0.2392], ["Ti", "2i", 0.1369, 0.3572, 0.7149], ["Ti", "2i", 0.1779, 0.5734, 0.0714], ["Ti", "2i", 0.183, 0.2847, 0.918], ["Ti", "2i", 0.1768, 0.4244, 0.4881], ["Ti", "2i", 0.1914, 0.0625, 0.5673], ["Ti", "2i", 0.1854, 0.9267, 1.0019], ["Ti", "2i", 0.1996, 0.8072, 0.4199], ["Ti", "2i", 0.4665, 0.5706, 0.2919], ["Ti", "2i", 0.4834, 0.7749, 0.6304], ["Ti", "2i", 0.4894, 0.7029, 0.8748], ["Ti", "2i", 0.492, 0.0635, 0.7941], ["O", "2i", -0.0048, 0.6008, 0.1728], ["O", "2i", 0.0058, 0.1231, 0.6685], ["O", "2i", -0.0047, 0.1655, 0.4728], ["O", "2i", -0.0034, 0.6774, 0.9734], ["O", "2i", 0.0035, 0.5512, 0.3971], ["O", "2i", 0.0287, 0.0465, 0.9061], ["O", "2i", 0.3163, 0.3209, 0.6004], ["O", "2i", 0.3218, 0.6759, 0.5158], ["O", "2i", 0.3215, 0.9588, 0.6666], ["O", "2i", 0.325, 0.5343, 0.9527], ["O", "2i", 0.3334, 0.1858, 0.0273], ["O", "2i", 0.3386, 0.8258, 0.1003], ["O", "2i", 0.3361, 0.8842, 0.8757], ["O", "2i", 0.3358, 0.2551, 0.7971], ["O", "2i", 0.3269, 0.393, 0.3738], ["O", "2i", 0.3326, 0.0516, 0.45], ["O", "2i", 0.3446, 0.4583, 0.1697], ["O", "2i", 0.3428, 0.5834, 0.7344], ["O", "2i", 0.3584, 0.7644, 0.3042], ["O", "2i", 0.386, 0.1238, 0.2348]], "relaxed_in": "r²SCAN+U (U = 1.4 eV on Ti)", "starting_structure": "a guess, made by putting other elements into another crystal's structure, and relaxing or resizing it with learned potentials"}, "values": {"electron_mass_mₑ": 13, "electron_masses_by_direction_mₑ": {"at 5° from b": 5.2, "at 5° from the normal to the ab plane": 28, "at 3° from the normal to the bc plane": "over 50"}, "electron_density_of_states_mass_mₑ": 7.3, "effective_density_of_conduction_states_at_300_K_per_cm3": 4.9e+20, "distance_to_the_next_conduction_band_of_its_spin_eV": 0.01, "hole_mass_mₑ": "over 50", "hole_masses_by_direction_mₑ": {"at 6° from b": "over 50", "at 7° from c": "over 50", "at 5° from the normal to the bc plane": "over 50"}, "hole_density_of_states_mass_mₑ": 12, "effective_density_of_valence_states_at_300_K_per_cm3": 9.9e+20, "distance_to_the_next_valence_band_of_its_spin_eV": 0.06}, "ground_state": {"method": "r²SCAN+U", "program": "dft", "energy_above_hull_meV_per_atom": 0, "magnetic_order": "antiferromagnetic"}, "notes_on_the_results": {"notes": ["Electrons: 5.23 mₑ at 5° from b, 28.3 at 5° from the normal to the ab plane and 96 at 3° from the normal to the bc plane, with a harmonic mean of 12.7. Their density-of-states mass, with all bands and valleys, is 7.28 mₑ. At the edge's own wavevector, the next band of its spin lies 0.03 eV higher. Among the states within 0.1 eV of the edge, that vertical distance falls to about 0.01 eV.", "Holes: 59 mₑ at 6° from b, 290 at 7° from c and 1100 at 5° from the normal to the bc plane, with a harmonic mean of 140. Their density-of-states mass, with all bands and valleys, is 11.6 mₑ. At the edge's own wavevector, the next band of its spin lies 0.06 eV lower. Among the states within 0.1 eV of the edge, that vertical distance is no smaller.", "The gap of these bands, 0.64 eV, is well under HSE06's, 1.29, but HSE06 can overstate the gaps of such compounds, so either may be the nearer."], "on_the_method": {"known_error": "We have no test on magnets or on bands as narrow as its electrons' and holes', whose masses depend strongly on the functional and the U, and whose real carriers often hop as small polarons."}}, "run_times": {"this_property": ["r²SCAN+U single point with band energies, 7 runs (128 atoms, 32 k-points, spin-polarised): from 4.1 min (bands at 2 k-points) to 22 min (bands at 160 k-points) on 16 vCPUs (AMD EPYC), summing to 99 min.", "BoltzTraP2, band interpolation and Boltzmann transport (128 atoms, 62 bands, 115 irreducible k-points): 8 s on 4 vCPUs (AMD EPYC).", "Together these used 26 vCPU-hours."]}}